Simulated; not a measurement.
{"molecule": "CrF2", "what": "The cross section and rate for the ionisation of chromium difluoride by electrons, with its polarisability, in the gas", "formula": "CrF2", "about": "Each species is calculated as one molecule in vacuum, in its lowest form found. Molecules are chosen to fill series, and some have never been made.", "series": ["The ions of MF2, in the gas", "The ions of CrX2, in the gas", "The ions of CrOₙF2, in the gas", "The ions of CrCp₂₋ₙFₙ, in the gas", "The ions of CrFₙ, in the gas"], "method": {"structure": "The lowest form found of the neutral, a quintet, from starts that the learned potential OrbMol-v2 proposed. It was relaxed in ωB97X-D3(BJ), in PySCF.", "cross_section": "The binary-encounter-Bethe (BEB) model of Kim and Rudd (Phys. Rev. A 50, 3954), a formula with no fitted constant, on the binding and kinetic energies of Hartree–Fock orbitals from PySCF 2.15.1. Those are in def2-TZVP. The level with the largest share (96%) of the orbital that ωB97X-D3(BJ)'s ion lacks is moved to ωB97M-V's vertical ionisation energy, as is any that lies above that, and the others keep Hartree–Fock's energies, which are often too deep. The rates depend strongly on those levels, so they're rougher than the peak. It's the total over all the ions that a collision gives, but leaves out excitation followed by autoionisation. Orbitals of like energies are listed together. Atoms beyond Ne have that basis uncontracted, and SBKJC core potentials, after Huo and Kim (Chem. Phys. Lett. 319, 576). Ionisation from those cores is left out.", "on_G₀W₀'s_levels": "The same sum, on ωB97X-D3(BJ)'s orbitals in that basis, with their binding energies from PySCF's G₀W₀ (density-fitted, by analytic continuation), and with no level moved. Each estimates a band of the photoelectron spectrum, without spin–orbit coupling, though beyond about 20 eV a real band often breaks up into satellites. Levels that DFT puts deeper than 40 eV only keep DFT's energies, and are marked so. A level's make-up is Löwdin's, in the free atoms' orbitals. Each spin has levels of its own, which only roughly stand for the ion's multiplets.", "dipole_and_polarisability": "ωB97M-V without its VV10 term, in PySCF, with all electrons in x2c-TZVPPall and diffuse functions. The polarisability is the electronic part alone, from the dipole in small static fields."}, "checks_against_measurements": ["On 1 measured peak cross section of a transition metal's compound, BEB on Hartree–Fock's levels is off by 0.30 Å² (2.0%), but that is too few to judge. BEB on G₀W₀'s levels is off by 9.7%.", "The rates, and the cross sections away from the peak, aren't checked.", "On 23 measured first photoelectron bands of transition metals' compounds (mostly closed shells), G₀W₀ is off by a mean of 0.25 eV (2.6%) and at most 0.7 eV, which passes the limit of 5% that was set beforehand. Their deeper levels aren't checked.", "On 16 measured polarisabilities (of hydrides, halides, three metallocenes and OsO4), ωB97M-V is off by a mean of 0.31 Å³ (3.6%), which passes the limit of 6% that was set beforehand, as do its trends. It had no case like this one, so this counts as unchecked."], "vertical_ionisation_energy_eV": {"ωB97M-V": 10.07, "PBE0-D3(BJ)": 10.09, "r²SCAN-D4": 9.91, "B2GP-PLYP-D3(BJ)": 10.13, "CCSD(T)": 10.16}, "Hartree–Fock_orbitals_[binding_eV,kinetic_eV,electrons]": [[12.3, 111.4, 1, "moved to the ionisation energy"], [13.6, 135.4, 1], [14.8, 125.7, 2], [15.7, 80.4, 5], [16.3, 85.0, 2], [16.4, 99.8, 2], [17.1, 82.5, 1], [17.6, 104.3, 1], [18.3, 101.5, 1], [40.4, 106.5, 4], [55.4, 82.8, 1], [57.3, 82.0, 2], [67.1, 84.1, 3], [92.6, 45.3, 1], [101.3, 45.8, 1], [713.3, 1013.4, 4]], "BEB_cross_section_Å²": {"12 eV": 0.0518, "15 eV": 0.152, "20 eV": 0.92, "30 eV": 2.45, "50 eV": 4.03, "70 eV": 4.73, "100 eV": 5.12, "200 eV": 4.82, "500 eV": 3.28, "1000 eV": 2.12}, "its_peak": {"eV": 119, "Å²": 5.16}, "BEB_rate_coefficient_for_Maxwellian_electrons_m³_per_s": {"kT = 2 eV": {"value": 3.5e-17, "with_the_methods'_highest_and_lowest_ionisation_energies": [3.3e-17, 3.7e-17]}, "kT = 3 eV": {"value": 3.8e-16, "with_the_methods'_highest_and_lowest_ionisation_energies": [3.7e-16, 3.9e-16]}, "kT = 5 eV": {"value": 3.4e-15, "with_the_methods'_highest_and_lowest_ionisation_energies": [3.3e-15, 3.4e-15]}, "kT = 10 eV": {"value": 2.3e-14, "with_the_methods'_highest_and_lowest_ionisation_energies": [2.3e-14, 2.4e-14]}}, "on_G₀W₀'s_levels": {"G₀W₀_levels_[binding_eV,kinetic_eV,electrons,make-up]": [[10.0, 103.3, 1, "56% Cr 3d, 24% Cr 4s"], [10.5, 150.0, 1, "64% Cr 3d, 31% F 2p"], [11.6, 143.2, 2, "85% Cr 3d"], [14.2, 82.2, 5, "96% F 2p"], [14.4, 85.0, 2, "88% F 2p"], [14.8, 88.5, 2, "86% F 2p"], [15.0, 90.9, 1, "68% F 2p, 32% Cr 3d"], [15.4, 84.8, 1, "89% F 2p"], [15.8, 93.9, 1, "73% F 2p, 23% Cr 3d"], [35.2, 108.1, 4, "94% F 2s"], [50.7, 82.6, 1, "100% Cr 3p", "DFT's"], [52.1, 82.0, 2, "99% Cr 3p", "DFT's"], [56.4, 83.7, 3, "99% Cr 3p", "DFT's"], [81.8, 45.1, 1, "99% Cr 3s", "DFT's"], [86.2, 45.7, 1, "99% Cr 3s", "DFT's"], [672.4, 1012.9, 4, "100% F 1s", "DFT's"]], "BEB_cross_section_Å²": {"12 eV": 0.0973, "15 eV": 0.425, "20 eV": 1.63, "30 eV": 3.41, "50 eV": 5.18, "70 eV": 5.94, "100 eV": 6.3, "200 eV": 5.79, "500 eV": 3.87, "1000 eV": 2.48}, "its_peak": {"eV": 110, "Å²": 6.32}, "BEB_rate_coefficient_for_Maxwellian_electrons_m³_per_s": {"kT = 2 eV": 7.4e-17, "kT = 3 eV": 7.3e-16, "kT = 5 eV": 5.6e-15, "kT = 10 eV": 3.4e-14}, "agreement": "Its first level, at 10.04 eV, is within 1% of ωB97M-V's vertical ionisation energy. Its peak is 22% above that on Hartree–Fock's levels, and its rate at kT = 3 eV is 93% above theirs."}, "in_ωB97M-V": {"dipole_moment_D": 2.96, "mean_polarisability_Å³": 4.49}, "atoms_in_ωB97X-D3(BJ)_Å": "Cr 0.000 0.000 0.000; F -0.982 0.319 1.450; F 0.560 -1.418 -0.917", "run_times": ["ωB97X-D3(BJ) relaxations of a neutral species, with its vibrations, and its single points in four functionals and with spin–orbit coupling, and its ions at that structure, its Hartree–Fock orbitals and its dipole in small fields, in PySCF (3 atoms): 216 s on 4 vCPUs (AMD EPYC).", "ωB97X-D3(BJ) single points of a neutral and its cation, with the neutral's Hartree–Fock orbitals and G0W0 levels, in PySCF (3 atoms): 33 s on 4 vCPUs (AMD EPYC)."]}